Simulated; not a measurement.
{"formula": "Ni4Pd3Pt", "space_group": "I4/mmm", "property": "magnetic ground state among collinear orders", "method": {"name": "r²SCAN", "program": "dft", "known_error": "On metals of V to Ni other than oxides and halides in our tests, it told rightly whether a magnet has a net moment or is an antiferromagnet in 82 of 96, made strong magnets' net moments 14% too large on average, and gave moments to 13 of 22 that have no magnetic order. Its competing phases and elements may have used any of our builds. Put on one zero, their energies agreed within 0.13 meV per atom in nine of ten, but about one magnetic run in fifty ended in another state."}, "notes": ["The moments are spins alone, and a site's is that within a sphere whose radius is about 0.4 of its atom's shortest bond.", "A label such as Pd1 counts that element's sites, in the structure's order.", "The values with spin–orbit coupling rest on a further run, with no atom moved and the spins started along c. All the others leave it out.", "Moments that are too large can reverse the polarisation's sign, as they do in iron.", "In our tests r²SCAN made most magnetic metals' net moments too large, a few by over half. A weak moment can be several times too large, and even a large one may not be real."], "caution": "Some of these results are doubtful; see the notes after them.", "structure": {"cell": {"a": 3.812, "c": 14.266}, "sites": [["Ni", "8g", 0, 0.5, 0.1247], ["Pd", "2a", 0, 0, 0], ["Pd", "4e", 0, 0, 0.2493], ["Pt", "2b", 0, 0, 0.5]], "relaxed_in": "r²SCAN", "starting_structure": "a calculated one from the Alexandria database"}, "values": {"magnetic_order": "ferromagnetic", "kind_of_order_is_decided_in_this_method": true, "net_moment_μB_per_formula_unit": 5.06, "magnetisation_T": 0.57, "site_moments_μB": {"Ni": 0.98, "Pd1": 0.37, "Pd2": 0.35, "Pt": 0.42}, "spin_polarisation_at_fermi_level_percent": -76, "with_spin_orbit": {"sizes_of_spin_moments_μB": {"Ni": 0.97, "Pd": 0.35, "Pt": 0.41}, "net_spin_moment_μB_per_formula_unit": 4.98}, "without_it_on_the_same_k_points": {"sizes_of_spin_moments_μB": {"Ni": 0.98, "Pd": 0.36, "Pt": 0.42}, "net_spin_moment_μB_per_formula_unit": 5.08}, "list_of_orders": [{"order": "parallel spins", "energy_meV_per_magnetic_atom": 0}, {"order": "spins opposed in none of the Ni–Ni pairs at 2.70 Å, none at 3.54 Å and all at 3.56 Å (0.4 μB on only 1/3 of the Pd)", "energy_meV_per_magnetic_atom": 29}, {"order": "spins opposed in half of the Ni–Ni pairs at 2.70 Å, none at 3.54 Å and none at 3.56 Å (0.1 μB on Pd and no moment on Pt)", "energy_meV_per_magnetic_atom": 59}, {"order": "spins opposed in half of the Ni–Ni pairs at 2.70 Å, none at 3.54 Å and none at 3.56 Å (0.1 μB on Pd and 0.1 μB on Pt)", "energy_meV_per_magnetic_atom": 59}]}, "ground_state": {"method": "r²SCAN", "program": "dft", "energy_above_hull_meV_per_atom": 47}, "notes_on_the_results": {"notes": ["By their coarse meshes of k-points, the list's energies can be several meV off.", "The polarisation is averaged over about 0.1 eV, and is negative since it favours the minority spin.", "This is the lowest state found from 36 collinear starts. The list's distances and energies, per Ni, are from rougher runs with fewer k-points, on the structure relaxed from parallel spins. With the two compared states relaxed and with the full k-points, the best other state lies 31 meV per Ni higher. The list leaves out further states, from +60 up."]}}